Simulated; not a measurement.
{"formula": "CoPt6In", "space_group": "P4/mmm", "property": "band gap", "method": {"name": "HSE06, without phonons or spin–orbit coupling", "program": "dft", "known_error": "In our tests HSE06 closed several narrow gaps, of up to 0.3 eV, and an optical one of 0.75 eV. A zero can also be false where the real crystal has a lower symmetry."}, "notes": ["The remaining notes are on the crystal's structure and ground state.", "r²SCAN puts the magnetic metals Cr, Fe and Co too low in energy beside many of their compounds, so one that has been made can seem unstable, most of all where that element is among its competing phases.", "r²SCAN can give a metal moments that are too large, or that the real one lacks, and can choose the wrong order."], "values": {"band_gap_eV": 0.0}, "structure": {"cell": {"a": 3.938, "c": 7.923}, "sites": [["Co", "1a", 0, 0, 0], ["Pt", "1c", 0.5, 0.5, 0], ["Pt", "1d", 0.5, 0.5, 0.5], ["Pt", "4i", 0, 0.5, 0.2378], ["In", "1b", 0, 0, 0.5]], "relaxed_in": "r²SCAN", "starting_structure": "a calculated one from the Alexandria database"}, "ground_state": {"method": "r²SCAN", "program": "dft", "energy_above_hull_meV_per_atom": 13, "band_gap_eV": 0.0, "band_gap_with_spin_orbit_eV": 0.0, "magnetic_order": "ferromagnetic"}, "notes_on_the_results": {"notes": ["Neither spin has a gap at the Fermi level in HSE06."]}, "run_times": {"this_property": ["HSE06 single point with band energies (8 atoms, 128 k-points, bands at 6 k-points, spin-polarised): 86 s on 16 vCPUs (Intel Xeon).", "HSE06 single point (8 atoms, 128 k-points, spin-polarised): 50 s on 16 vCPUs (Intel Xeon).", "Together these used 36 vCPU-minutes."]}}